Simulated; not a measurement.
{"formula": "C12H28N2O4Pd", "space_group": "P-1", "property": "refractive index and optical absorption", "method": {"name": "r²SCAN+rVV10 by independent particles, moved to HSE06's gap, without excitons, local fields, phonons or spin–orbit coupling", "program": "dft", "known_error": "In our tests on three crystals of molecules or rare-gas atoms the refractive index was 6 to 9% too high, partly because their relaxed cells are denser than the measured ones."}, "notes": ["If this gap lies between the filled and the empty d levels of Pd, excitations within that shell can absorb light far below it.", "The onsets rest on HSE06's gap, which is too narrow in such crystals, and leave out excitons, which lower a real edge and so take back much of that error, or reverse it. In our two tests, that gap lay 0.3 and 0.4 eV above the measured edge of absorption.", "Coordinates of k are in the reciprocal axes of the conventional cell.", "The remaining notes are on the crystal's structure and ground state.", "In a crystal of molecules, the gap in r²SCAN+rVV10 was typically 35 to 45% narrower than by G₀W₀ in our tests."], "caution": "Some of these results are doubtful; see the notes after them.", "values": {"refractive_index_at_long_wavelengths": 1.6, "electronic_permittivity": 2.54, "refractive_index_at_589_nm": 1.61, "refractive_index_at_589_nm_by_polarisation": {"at 25° from a": 1.53, "at 25° from c": 1.63, "at 24° from b": 1.67}, "birefringence_at_long_wavelengths": 0.125, "birefringence_at_589_nm": 0.139, "abbe_number": 44, "onset_of_direct_absorption_at_1_per_μm_eV": 5.09, "onset_above_band_gap_eV": 0.3, "onset_of_direct_absorption_at_10_per_μm_eV": 5.43, "direct_absorption_at_589_nm_per_μm": 0, "efficiency_of_an_ideal_solar_cell_0.5_μm_thick_by_direct_absorption_percent": 0.0}, "structure": {"cell": {"a": 6.75, "b": 7.956, "c": 8.272, "alpha": 65.97, "beta": 84.53, "gamma": 80.13}, "sites": [["N", "2i", 0.0754, 0.2669, 0.8866], ["H", "2i", 0.036, 0.5173, 0.6661], ["H", "2i", 0.0513, 0.3145, 0.6223], ["H", "2i", 0.0107, 0.3225, 0.9754], ["H", "2i", 0.1449, 0.8676, 0.4684], ["H", "2i", 0.2974, 0.0184, 0.4884], ["H", "2i", 0.3268, 0.4055, 0.8071], ["H", "2i", 0.2894, 0.7364, 0.2391], ["H", "2i", 0.3034, 0.543, 0.1826], ["H", "2i", 0.3014, 0.51, 0.4081], ["H", "2i", 0.3141, 0.2699, 0.1349], ["H", "2i", 0.3609, 0.1802, 0.804], ["H", "2i", 0.3415, 0.0429, 0.1398], ["H", "2i", 0.3859, 0.775, 0.5574], ["H", "2i", 0.5413, 0.1761, 0.0568], ["Pd", "1a", 0, 0, 0], ["C", "2i", 0.0125, 0.6196, 0.2879], ["C", "2i", 0.1641, 0.8393, 0.7345], ["C", "2i", 0.2399, 0.6011, 0.2786], ["C", "2i", 0.2552, 0.8795, 0.5505], ["C", "2i", 0.2953, 0.2627, 0.8792], ["C", "2i", 0.3782, 0.1831, 0.0635], ["O", "2i", 0.1378, 0.6784, 0.8329], ["O", "2i", 0.1191, 0.9838, 0.772]], "relaxed_in": "r²SCAN+rVV10", "starting_structure": "a measured one from the Crystallography Open Database"}, "ground_state": {"method": "r²SCAN+rVV10", "program": "dft", "energy_above_hull_meV_per_atom": 95, "magnetic_order": "none"}, "notes_on_the_results": {"notes": ["Every transition is moved up by 1.57 eV, which makes the least direct gap 4.81 eV, as in HSE06. The band gap in HSE06 is 4.78 eV, and without phonons nothing is absorbed between the two.", "The transition across r²SCAN+rVV10's least direct gap, at the zone-boundary point k = (0.5, 0, 0.5), is forbidden or nearly so: its Kane energy 2|p|²/m is under 0.01 eV. The first transition at that point whose mean Kane energy is 1 eV or more lies 1.18 eV higher.", "Some polarisation reaches 1 per μm at 5.07 eV, but from 5.58 to 5.87 eV none does, and only at 6.30 eV do they all. The first polarisation lies at 34° from b and the last at 28° from a, 89° apart. In between, the strongest absorption falls back to 0.00 per μm, at 5.78 eV.", "Up to 12 eV, the mean ε₂, smoothed by 0.1 eV, has peaks of 0.44 at 5.5 eV, 3.8 at 6.3 eV and 1.6 at 8.7 eV.", "Spin–orbit coupling, which is left out, narrows the band gap by 0.07 eV, and may move the onsets by as much.", "A weaker band lies below the main absorption, and the onset at 1 per μm may be either's.", "The remaining notes are on the crystal's structure and ground state.", "Its volume ends 10% smaller than in the measured structure from which it began. The calculation leaves out thermal and zero-point expansion."]}, "run_times": {"this_property": ["HSE06 single point with band energies (47 atoms, 18 k-points, bands at 6 k-points): 23 s on 16 vCPUs (AMD EPYC).", "r²SCAN+rVV10 single point with independent-particle optics (47 atoms, 48 k-points, 173 bands, k·p interpolation between the k-points): 32 s on 16 vCPUs (AMD EPYC).", "r²SCAN+rVV10 single point with independent-particle optics (47 atoms, 48 k-points, 1 k-point for the optics, 69 empty bands): 28 s on 16 vCPUs (AMD EPYC).", "Together these used 22 vCPU-minutes."]}}